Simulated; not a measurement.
{"series": "Ions by the loss of X from WH2X2, in the gas", "what_changes": "the ligand X", "about": "These values are gathered from the members' own records, and the series may have further members that aren't given here. A pair of members is compared in the methods that have both. The methods disagree on it if two put it in opposite orders, each by more than any stated margin, and it's otherwise too close to tell if one is within that margin. Signs are counted likewise. A percentage is null where the mean size is within the margin. Agreement between methods doesn't show that they're right.", "quantities": [{"quantity": "the threshold at 0 K of dissociative attachment, with the electron on what is lost, in eV", "methods_and_checks": ["A threshold is the least energy that an electron has to bring for the parts at rest, with no barrier or resonance calculated, and a negative one means that the step gives out energy. Single points in PySCF, in a triple-zeta basis with diffuse functions (quadruple zeta for CCSD(T)), on ωB97X-D3(BJ) structures, with a shared spin–orbit shift and, unless the value is vertical, zero-point energy. A member may never have been made. Each ion has the lowest form that any start reached. Other isomers weren't searched for, and may lie lower. Thresholds of attachment aren't checked against measurements."], "members": [{"member": "e⁻ + WCp2H2 → WCpH2 + Cp⁻ (X = Cp)", "note": "The methods disagree on the spin of WCpH2: the doublet is lower in B2GP-PLYP-D3(BJ), by up to 0.05 eV. The relaxed WCpH2 is taken as the quartet in every method. ", "ωB97M-V": 3.59, "PBE0-D3(BJ)": 3.7, "r²SCAN-D4": 3.62, "B2GP-PLYP-D3(BJ)": 4.08, "CCSD(T)": 3.88}, {"member": "e⁻ + WH2F2 → WH2F + F⁻ (X = F)", "note": "The singlet of WH2F2 lies too close to its triplet to be sure of its spin.", "ωB97M-V": 2.5, "PBE0-D3(BJ)": 2.46, "r²SCAN-D4": 2.6, "B2GP-PLYP-D3(BJ)": 2.48, "CCSD(T)": 2.43}, {"member": "e⁻ + WH2Cl2 → WH2Cl + Cl⁻ (X = Cl)", "ωB97M-V": 0.88, "PBE0-D3(BJ)": 0.92, "r²SCAN-D4": 0.99, "B2GP-PLYP-D3(BJ)": 1.01, "CCSD(T)": 0.88}], "agreement": {"margin": 0.05, "all methods": {"on_each_member's_sign": {"agree": 3, "disagree": 0}, "on_each_pair's_order": {"agree": 3, "disagree": 0}}, "PBE0-D3(BJ) against ωB97M-V": {"on_each_member's_sign": {"agree": 3, "disagree": 0}, "on_each_pair's_order": {"agree": 3, "disagree": 0}, "mean_difference": 0.0367, "mean_absolute_difference_as_percent_of_the_mean_size": 2.7, "mean_absolute_difference_in_changes_between_members_as_percent_of_their_mean_size": 5.5}, "r²SCAN-D4 against ωB97M-V": {"on_each_member's_sign": {"agree": 3, "disagree": 0}, "on_each_pair's_order": {"agree": 3, "disagree": 0}, "mean_difference": 0.08, "mean_absolute_difference_as_percent_of_the_mean_size": 3.4, "mean_absolute_difference_in_changes_between_members_as_percent_of_their_mean_size": 3.0}, "B2GP-PLYP-D3(BJ) against ωB97M-V": {"on_each_member's_sign": {"agree": 3, "disagree": 0}, "on_each_pair's_order": {"agree": 3, "disagree": 0}, "mean_difference": 0.2, "mean_absolute_difference_as_percent_of_the_mean_size": 9.2, "mean_absolute_difference_in_changes_between_members_as_percent_of_their_mean_size": 18.8}, "CCSD(T) against ωB97M-V": {"on_each_member's_sign": {"agree": 3, "disagree": 0}, "on_each_pair's_order": {"agree": 3, "disagree": 0}, "mean_difference": 0.0733, "mean_absolute_difference_as_percent_of_the_mean_size": 5.2, "mean_absolute_difference_in_changes_between_members_as_percent_of_their_mean_size": 13.3}}}, {"quantity": "the threshold at 0 K of dissociative ionisation, in eV", "methods_and_checks": ["A threshold is the least energy that an electron has to bring for the parts at rest, with no barrier or resonance calculated, and a negative one means that the step gives out energy. Single points in PySCF, in a triple-zeta basis with diffuse functions (quadruple zeta for CCSD(T)), on ωB97X-D3(BJ) structures, with a shared spin–orbit shift and, unless the value is vertical, zero-point energy. A member may never have been made. Each ion has the lowest form that any start reached. Other isomers weren't searched for, and may lie lower. The check that follows covers only the members that are marked as within it. On 16 measured thresholds of dissociative ionisation (of halomethanes, three hydrides and three carbonyls), ωB97M-V is off by a mean of 0.25 eV (2.1%), which passes the limit of 3% that was set beforehand, as do its trends."], "members": [{"member": "e⁻ + WCp2H2 → WCpH2⁺ + Cp + 2 e⁻ (X = Cp)", "ωB97M-V": 12.24, "PBE0-D3(BJ)": 12.18, "r²SCAN-D4": 12.03, "B2GP-PLYP-D3(BJ)": 12.61, "CCSD(T)": 12.48}, {"member": "e⁻ + WH2F2 → WH2F⁺ + F + 2 e⁻ (X = F)", "note": "The singlet of WH2F2 lies too close to its triplet to be sure of its spin.", "ωB97M-V": 14.34, "PBE0-D3(BJ)": 14.22, "r²SCAN-D4": 14.39, "B2GP-PLYP-D3(BJ)": 14.3, "CCSD(T)": 14.28}, {"member": "e⁻ + WH2Cl2 → WH2Cl⁺ + Cl + 2 e⁻ (X = Cl)", "ωB97M-V": 12.89, "PBE0-D3(BJ)": 12.87, "r²SCAN-D4": 12.98, "B2GP-PLYP-D3(BJ)": 12.89, "CCSD(T)": 12.83}], "agreement": {"margin": 0.05, "all methods": {"on_each_member's_sign": {"agree": 3, "disagree": 0}, "on_each_pair's_order": {"agree": 3, "disagree": 0}}, "PBE0-D3(BJ) against ωB97M-V": {"on_each_member's_sign": {"agree": 3, "disagree": 0}, "on_each_pair's_order": {"agree": 3, "disagree": 0}, "mean_difference": -0.0667, "mean_absolute_difference_as_percent_of_the_mean_size": 0.5, "mean_absolute_difference_in_changes_between_members_as_percent_of_their_mean_size": 4.8}, "r²SCAN-D4 against ωB97M-V": {"on_each_member's_sign": {"agree": 3, "disagree": 0}, "on_each_pair's_order": {"agree": 3, "disagree": 0}, "mean_difference": -0.0233, "mean_absolute_difference_as_percent_of_the_mean_size": 0.9, "mean_absolute_difference_in_changes_between_members_as_percent_of_their_mean_size": 14.3}, "B2GP-PLYP-D3(BJ) against ωB97M-V": {"on_each_member's_sign": {"agree": 3, "disagree": 0}, "on_each_pair's_order": {"agree": 3, "disagree": 0}, "mean_difference": 0.11, "mean_absolute_difference_as_percent_of_the_mean_size": 1.0, "mean_absolute_difference_in_changes_between_members_as_percent_of_their_mean_size": 19.5}, "CCSD(T) against ωB97M-V": {"on_each_member's_sign": {"agree": 3, "disagree": 0}, "on_each_pair's_order": {"agree": 3, "disagree": 0}, "mean_difference": 0.04, "mean_absolute_difference_as_percent_of_the_mean_size": 0.9, "mean_absolute_difference_in_changes_between_members_as_percent_of_their_mean_size": 14.3}}}, {"quantity": "the threshold at 0 K of dissociative attachment, with the electron on what remains, in eV", "methods_and_checks": ["A threshold is the least energy that an electron has to bring for the parts at rest, with no barrier or resonance calculated, and a negative one means that the step gives out energy. Single points in PySCF, in a triple-zeta basis with diffuse functions (quadruple zeta for CCSD(T)), on ωB97X-D3(BJ) structures, with a shared spin–orbit shift and, unless the value is vertical, zero-point energy. A member may never have been made. Each ion has the lowest form that any start reached. Other isomers weren't searched for, and may lie lower. Thresholds of attachment aren't checked against measurements."], "members": [{"member": "e⁻ + WCp2H2 → WCpH2⁻ + Cp (X = Cp)", "ωB97M-V": 4.56, "PBE0-D3(BJ)": 4.64, "r²SCAN-D4": 4.46, "B2GP-PLYP-D3(BJ)": 4.99, "CCSD(T)": 4.73}, {"member": "e⁻ + WH2F2 → WH2F⁻ + F (X = F)", "note": "The singlet of WH2F2 lies too close to its triplet to be sure of its spin.", "ωB97M-V": 4.83, "PBE0-D3(BJ)": 4.63, "r²SCAN-D4": 4.87, "B2GP-PLYP-D3(BJ)": 4.87, "CCSD(T)": 4.67}, {"member": "e⁻ + WH2Cl2 → WH2Cl⁻ + Cl (X = Cl)", "ωB97M-V": 2.94, "PBE0-D3(BJ)": 2.89, "r²SCAN-D4": 3.06, "B2GP-PLYP-D3(BJ)": 3.05, "CCSD(T)": 2.8}], "agreement": {"margin": 0.05, "all methods": {"on_each_member's_sign": {"agree": 3, "disagree": 0}, "on_each_pair's_order": {"agree": 2, "disagree": 1}}, "PBE0-D3(BJ) against ωB97M-V": {"on_each_member's_sign": {"agree": 3, "disagree": 0}, "on_each_pair's_order": {"agree": 2, "disagree": 0, "too_close_to_tell": 1}, "mean_difference": -0.0567, "mean_absolute_difference_as_percent_of_the_mean_size": 2.7, "mean_absolute_difference_in_changes_between_members_as_percent_of_their_mean_size": 14.8}, "r²SCAN-D4 against ωB97M-V": {"on_each_member's_sign": {"agree": 3, "disagree": 0}, "on_each_pair's_order": {"agree": 3, "disagree": 0}, "mean_difference": 0.02, "mean_absolute_difference_as_percent_of_the_mean_size": 2.1, "mean_absolute_difference_in_changes_between_members_as_percent_of_their_mean_size": 11.6}, "B2GP-PLYP-D3(BJ) against ωB97M-V": {"on_each_member's_sign": {"agree": 3, "disagree": 0}, "on_each_pair's_order": {"agree": 2, "disagree": 1}, "mean_difference": 0.193, "mean_absolute_difference_as_percent_of_the_mean_size": 4.7, "mean_absolute_difference_in_changes_between_members_as_percent_of_their_mean_size": 20.6}, "CCSD(T) against ωB97M-V": {"on_each_member's_sign": {"agree": 3, "disagree": 0}, "on_each_pair's_order": {"agree": 2, "disagree": 1}, "mean_difference": -0.0433, "mean_absolute_difference_as_percent_of_the_mean_size": 3.8, "mean_absolute_difference_in_changes_between_members_as_percent_of_their_mean_size": 17.5}}}]}